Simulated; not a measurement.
{"formula": "Sr2Zn3In5", "space_group": "Ibam", "property": "plasma frequency and Fermi velocity", "method": {"name": "r²SCAN", "program": "The DFT code and BoltzTraP2 26.3.1", "known_error": "In our tests on 28 metals, its plasma frequencies missed the measured ones by 13% in the median and were mostly too high, most of all in the magnets Fe and FeSn, at 1.7 and 2.6 times the measured."}, "notes": ["BoltzTraP2 interpolated the bands from 13200 irreducible k-points. The sums over the Fermi surface are at 300 K, without spin–orbit coupling. The plasma frequency is Drude's, unscreened. All electrons are taken to have one mean free path λ, which isn't calculated. Correlations that make electrons heavier are left out."], "structure": {"cell": {"a": 11.846, "b": 12.974, "c": 6.463}, "sites": [["Sr", "8j", 0.2502, 0.128, 0], ["Zn", "4a", 0, 0, 0.25], ["Zn", "8j", 0.1375, 0.3774, 0], ["In", "4b", 0.5, 0, 0.25], ["In", "8g", 0, 0.2546, 0.25], ["In", "8j", 0.1403, 0.8851, 0]], "relaxed_in": "r²SCAN", "starting_structure": "a calculated one from the Alexandria database"}, "values": {"plasma_frequency_eV": 5.01, "rms_fermi_velocity_1e5_m_per_s": 8.58, "resistivity_times_mean_free_path_1e-16_ohm_m2": 17.6, "lowest_plasma_frequency_eV": 4.79, "highest_plasma_frequency_eV": 5.16, "resistivity_times_mean_free_path_along_best_axis_1e-16_ohm_m2": 17.2, "resistivity_times_mean_free_path_along_worst_axis_1e-16_ohm_m2": 18.2}, "ground_state": {"method": "r²SCAN", "program": "dft", "energy_above_hull_meV_per_atom": 23, "magnetic_order": "none"}, "notes_on_the_results": {"notes": ["The plasma frequency is 5.16 eV along b, 5.08 along c and 4.79 along a, with a root mean square of 5.01. On their own k-mesh, these sums have 0.32 states per eV and atom at the Fermi level.", "The resistivity times λ is 17.2 × 10⁻¹⁶ Ω m² along b, 17.3 along c and 18.2 along a, with a harmonic mean of 17.6."]}, "run_times": {"this_property": ["r²SCAN single point with band energies, 22 runs (20 atoms, 96 k-points): from 19 s (bands at 31 k-points) to 7.9 min (bands at 1,503 k-points) on 16 vCPUs, summing to 56 min.", "BoltzTraP2, band interpolation and Boltzmann transport, 5 runs (20 atoms): from 4 s (8 bands, 31 irreducible k-points) to 14 s (9 bands, 1,408 irreducible k-points) on 4 vCPUs (Intel Xeon), summing to 39 s.", "BoltzTraP2, band interpolation and Boltzmann transport, 2 runs (20 atoms, 9 bands): 63 s (4,508 irreducible k-points) and 10 min (13,200 irreducible k-points) on 32 vCPUs (Intel Xeon).", "Together these used 21 vCPU-hours."]}}